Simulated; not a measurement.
{"formula": "Cd2Br3F", "space_group": "C2/m", "property": "refractive index and optical absorption", "method": {"name": "r²SCAN+rVV10 by independent particles, moved to HSE06's gap, without excitons, local fields, phonons or spin–orbit coupling", "program": "dft", "known_error": "In our tests on 54 crystals with direct gaps over 1.2 eV, it missed the refractive index measured below the gap by 3% on average, while Abbe numbers were about a quarter too high, and absorption near the edge was often only half the measured."}, "notes": ["Local fields would lower the index and the absorption most for light polarised perpendicular to its layers. In our tests on four layered semiconductors, that index less the one within the layers was 0.2 to 0.6 too high, so a large birefringence may be half the real one, and a small one many times too small or of the wrong sign.", "The onsets rest on HSE06's gap, which is too narrow in such halides, and leave out excitons, which lower a real edge and so take back part of that error. In our tests on five, that gap lay from 1.5 eV under the measured edge of absorption to 0.3 above it.", "The remaining notes are on the crystal's structure and ground state.", "The gap of a halide in r²SCAN+rVV10 is typically 25 to 35% too narrow, by our tests."], "structure": {"cell": {"a": 17.014, "b": 3.879, "c": 12.653, "beta": 126.3}, "sites": [["Cd", "4i", 0.2174, 0, 0.0981], ["Cd", "4i", 0.2752, 0, 0.6484], ["Br", "4i", 0.0993, 0, 0.1776], ["Br", "4i", 0.3582, 0, 0.5138], ["Br", "4i", 0.3769, 0, 0.0997], ["F", "4i", 0.2272, 0, 0.7792]], "relaxed_in": "r²SCAN+rVV10", "starting_structure": "a calculated one from the Alexandria database"}, "values": {"refractive_index_at_long_wavelengths": 1.84, "electronic_permittivity": 3.4, "refractive_index_at_589_nm": 1.89, "refractive_index_at_589_nm_by_polarisation": {"nearly perpendicular to the ab plane": 1.87, "at 9° from a": 1.89, "along b": 1.89}, "birefringence_at_long_wavelengths": 0.018, "birefringence_at_589_nm": 0.021, "abbe_number": 28, "onset_of_direct_absorption_at_1_per_μm_eV": 4.37, "onset_above_band_gap_eV": 0.32, "onset_of_direct_absorption_at_10_per_μm_eV": 5.15, "direct_absorption_at_589_nm_per_μm": 0, "efficiency_of_an_ideal_solar_cell_0.5_μm_thick_by_direct_absorption_percent": 0.0}, "ground_state": {"method": "r²SCAN+rVV10", "program": "dft", "energy_above_hull_meV_per_atom": 49, "magnetic_order": "none"}, "notes_on_the_results": {"notes": ["Every transition is moved up by 0.68 eV, which makes the least direct gap 4.08 eV, as in HSE06. The band gap in HSE06 is 4.05 eV, and without phonons nothing is absorbed between the two.", "The transition across r²SCAN+rVV10's least direct gap, at Γ, is weak: its Kane energy 2|p|²/m is 0.61 eV, as a mean over polarisations. The first transition at that point whose mean Kane energy is 1 eV or more lies 0.33 eV higher.", "Some polarisation reaches 1 per μm at 4.16 eV, and at 4.70 eV all of them do, a spread of 0.55 eV. The first polarisation lies along b and the last at 9° from c, 90° apart.", "Up to 11 eV, the mean ε₂, smoothed by 0.1 eV, has peaks of 4.0 at 6.5 eV, 4.0 at 7.2 eV, 5.0 at 8.5 eV and 4.0 at 10.3 eV."]}, "run_times": {"this_property": ["HSE06 single point with band energies (12 atoms, 24 k-points, bands at 4 k-points): 15 s on 16 vCPUs (AMD EPYC).", "r²SCAN+rVV10 single point with independent-particle optics (12 atoms, 54 k-points, 128 bands, k·p interpolation between the k-points): 57 s on 4 vCPUs (AMD EPYC).", "r²SCAN+rVV10 single point with independent-particle optics (12 atoms, 54 k-points, 1 k-point for the optics, 26 empty bands): 30 s on 4 vCPUs (AMD EPYC).", "Together these used 9.8 vCPU-minutes."]}}